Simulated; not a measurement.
{"formula": "CsPO3", "space_group": "P2_1/c", "property": "band gap", "method": {"name": "HSE06, without phonons or spin–orbit coupling, but for the values that name the coupling", "program": "dft"}, "notes": ["HSE06's band edges were sought on its k-mesh, at points where the ground state's bands lie at or near their edges, and where its own levels pointed to a narrower gap. So a place that symmetry doesn't fix is usually taken from those bands, and is only rough.", "Coordinates of k are in the reciprocal axes of the conventional cell."], "structure": {"cell": {"a": 6.834, "b": 4.321, "c": 13.814, "beta": 113.68}, "sites": [["Cs", "4e", 0.184, 0.1333, 0.4093], ["P", "4e", 0.3692, 0.5032, 0.6821], ["O", "4e", 0.1682, 0.1394, 0.1787], ["O", "4e", 0.3757, 0.6472, 0.5857], ["O", "4e", 0.4388, 0.748, 0.2779]], "relaxed_in": "r²SCAN", "starting_structure": "a calculated one from the Materials Project"}, "values": {"band_gap_eV": 7.12, "gap_type": "indirect, but nearly direct", "valence_top_at": "near k = (0.3, 0, −0.36)", "conduction_bottom_at": "Γ", "least_direct_gap_eV": 7.13, "least_direct_gap_at": "Γ", "band_gap_with_spin_orbit_eV": 7.12}, "ground_state": {"method": "r²SCAN", "program": "dft", "energy_above_hull_meV_per_atom": 0, "band_gap_eV": 6.08, "magnetic_order": "none"}, "notes_on_the_results": {"notes": ["At their nearest, the two edges' k-points lie 0.28 Å⁻¹ apart.", "Spin–orbit coupling doesn't change the gap in r²SCAN on this structure, and so is taken not to change HSE06's."], "on_the_method": {"known_error": "In our tests on 19 crystals other than halides to which it gave over 6 eV, HSE06 missed the measured gap, mostly an edge of absorption, by 0.65 eV on average, and was usually too narrow."}}, "run_times": {"this_property": ["HSE06 single point with band energies (20 atoms, 18 k-points, bands at 7 k-points): 70 s on 16 vCPUs (Intel Xeon).", "r²SCAN+SOC single point with band energies (20 atoms, 30 k-points, with a search for the band edges over many further k-points): 36 s on 16 vCPUs (Intel Xeon).", "Together these used 28 vCPU-minutes.", "Of these, the runs added for a study of the band edges with spin–orbit coupling (methods run: r²SCAN+SOC) used 9.6 vCPU-minutes.", "A calculation may also rest on runs that weren't added for it."]}}